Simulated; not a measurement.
{"formula": "Zr3PSe3", "space_group": "P2_1/m", "property": "orbital make-up of the electronic states", "method": {"name": "r²SCAN, with Löwdin's projections of the states", "program": "our DFT code", "known_error": "In our tests on 61 crystals, our DFT code and VASP agreed within 0.05 eV on a centre and 1 point on a share nine times in ten, but another choice of orbitals often changes a share by 10 to 60% of itself, and typically moves a centre by 0.1 eV, or by 0.3 for an early metal's d and 0.7 for a metal's p."}, "notes": ["Our DFT code projects the states on free atoms' orbitals, made orthogonal by Löwdin's method, and our own script averages over energy, so counts and shares are approximate.", "A shell's centre is the mean energy of the middle 80% of its filled states, over all its element's atoms, and its marks are the means around their 10% and 90% points. Its count includes its share of the bonds, so a formally empty shell has one too.", "Energies are from the Fermi level, and states are counted down to −17 eV. A shell may have gaps between its marks, so its centre is a mean and needn't be a level. Weight in a distant band can pull a mark far out, and the centre too.", "Densities of states are of both spins, and are converged to about 5%, except beside narrow peaks and in dips. Those at the Fermi level are averaged over about 0.1 eV, so beside a steep edge they take in its tail.", "The rest of the states lies in shells that aren't named, such as most elements' outer s, or in no orbital, as between the atoms. Most metals' empty p shells aren't projected on, so their neighbours' counts and shares take in part of that weight.", "These states are calculated without spin–orbit coupling, which would split Se 4p."], "caution": "The crystal's structure or ground state is in some doubt; see the notes after the results.", "structure": {"cell": {"a": 7.681, "b": 3.811, "c": 10.665, "beta": 90.27}, "sites": [["Zr", "2e", 0.1044, 0.25, 0.1204], ["Zr", "2e", 0.1208, 0.25, 0.6362], ["Zr", "2e", 0.6594, 0.25, 0.1282], ["P", "2e", 0.1201, 0.25, 0.8768], ["Se", "2e", 0.137, 0.25, 0.3769], ["Se", "2e", 0.6186, 0.25, 0.87], ["Se", "2e", 0.6336, 0.25, 0.3765]], "relaxed_in": "r²SCAN", "starting_structure": "a calculated one from the Alexandria database"}, "values": {"filled_shells": {"Zr 4d": {"electrons_per_atom": 3.0, "centre_eV": null, "lower_mark_eV": null, "upper_mark_eV": -0.6}, "P 3p": {"electrons_per_atom": 3.7, "centre_eV": -4.52, "lower_mark_eV": -5.9, "upper_mark_eV": -3.2}, "Se 4p": {"electrons_per_atom": 4.5, "centre_eV": -3.74, "lower_mark_eV": -5.4, "upper_mark_eV": -2.0}}, "states_at_the_fermi_level_per_eV_per_atom": 0.36, "mean_states_per_eV_per_atom_in_ranges_from_the_fermi_level": {"−1.5 to 0 eV": 0.27, "−0.3 to 0 eV": 0.31, "0 to 0.3 eV": 0.4, "0 to 1.5 eV": 0.59}, "shares_at_the_fermi_level_percent": {"Zr 4d": 78, "Se 4p": 13, "P 3p": 2, "the rest": 6}, "states_at_the_fermi_level_per_eV_per_atom_of_its_element": {"Zr 4d": 0.66, "P 3p": 0.061, "Se 4p": 0.11}}, "ground_state": {"method": "r²SCAN", "program": "our DFT code", "energy_above_hull_meV_per_atom": 37, "magnetic_order": "none"}, "notes_on_the_results": {"notes": ["Part of Zr 4d lies far down, among the s bands, which pull its lower mark down to −8.7 eV, and can pull its centre too, which comes out at −3.49 eV, so neither is given as a value.", "Within 1.5 eV of the Fermi level the density of states, per eV and atom and averaged over about 0.1 eV, is highest (1.02) at the upper end of that range. Within 1.5 eV of the Fermi level it is lowest (0.19) at −1.40 eV.", "The remaining notes are on the crystal's structure and ground state.", "The crystal lies 37 meV per atom above another structure of this formula, one built by analogy with a form of Hf₃PSe₃, in space group I4_132."]}, "run_times": {"this_property": ["Our DFT code, r²SCAN single point with density of states (14 atoms, 180 k-points, 1,071-point k-mesh for the density of states): 55 s on 16 vCPUs (AMD EPYC)."]}}